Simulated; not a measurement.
{"formula": "Bi2Te3", "space_group": "R-3m", "property": "a dopant's or impurity's charge states, levels and formation energy", "of": {"defect": "B on Te's site", "site": ["Te", "6c", 0, 0, 0.2137]}, "series": ["Guests on Te's site in Bi2Te3 (R-3m)", "B on Te's site in different crystals"], "results": {"r²SCAN+rVV10": {"method": {"name": "r²SCAN+rVV10 supercell at one k-point, searched from several starting structures in PBEsol, corrected for its size, and set against HSE06's band edges, with the energies of the states that are stable or nearly so from a larger supercell of 95 atoms at four k-points", "program": "VASP 6.6.1 for the supercells and the alignment of the band edges, and our DFT code for the host's permittivities, gap in HSE06 and competing phases, with our own scripts for the search, the relaxations and the size correction", "known_error": "As it's run here, against 16 measured levels of s and p elements on a site (12 in Si or Ge), this method was 0.09 eV off on average, or 7% of the gap (34% at worst), where guessing mid-gap is 31% off. That passed our mark. It gave no value for 2 more. For impurities of all sorts it missed our pass mark in Ge, since it lacked over a fifth of the levels and it often mistook the change from one guest to another: 29 levels were 24% of the gap off on average, and mostly too high. The tests of the method as it's run here weren't blind: the calculation, and our rules for which values count, were refined after results on those cases had been seen, though nothing was fitted to them. Formation energies were checked only for 8 interstitial 3d metals in Si, and were 0.43 eV (16%) from measured ones on average, and mostly too low.", "formation_energies": "They are VASP's, all lowered by 0.04 eV, which is our DFT code's difference from it on single points at a charge of −1, each with its own elements. That is because VASP's PAW files here are lighter."}, "values": {"host_band_gap_in_HSE06_eV": 0.84, "stable_charges": [5, 4, -1, -2], "further_charges_may_be_stable": true, "transition_levels": [{"charges": "+5/+4", "above_valence_band_eV": 0.31, "below_conduction_band_eV": 0.53}, {"charges": "+4/-1", "above_valence_band_eV": 0.36, "below_conduction_band_eV": 0.48}, {"charges": "-1/-2", "above_valence_band_eV": 0.63, "below_conduction_band_eV": 0.21}], "formation_energy_with_fermi_level_at_valence_band_top_eV": {"+5": 1.81, "+4": 2.12, "+3": 2.52, "+2": 3.1, "+1": 3.53, "-1": 3.94, "-2": 4.57, "-3": 5.51}, "formation_energy_with_fermi_level_in_mid_gap_eV": 3.52, "growth_for_these_energies": {"favours_the_defect": "most", "chemical_potentials_from_elements_at_0_K_eV": {"B": 0.0, "Te": -0.45}, "in_equilibrium_with": ["elemental B", "solid Bi₈Te₇ from the Materials Project"]}, "unpaired_electrons": {"+5": 0, "+4": 1, "-1": 0, "-2": 1}}, "bader_charges": {"method": "Bader's partition of r²SCAN+rVV10's density in our DFT code, on VASP's structures and spins, in units of e. They are usually much smaller than formal charges.", "by_the_cell's_charge": {"+5": {"guest": 0.05, "nearest_neighbours": [{"element": "Te", "count": 3, "mean_charge": -0.18}]}, "+4": {"guest": 0.03, "nearest_neighbours": [{"element": "Te", "count": 3, "mean_charge": -0.19}]}, "−1": {"guest": -0.1, "nearest_neighbours": [{"element": "Bi", "count": 1, "mean_charge": 0.21, "in_the_perfect_crystal": 0.74}, {"element": "Te", "count": 3}]}, "−2": {"guest": -0.58, "nearest_neighbours": [{"element": "Bi", "count": 3, "mean_charge": 0.6, "in_the_perfect_crystal": 0.74}]}}}, "second_code": {"method": "Our DFT code repeated the stable states in r²SCAN+rVV10 as single points on VASP's structures and spins, with its own PAW files and its own energies of the elements. It then searched each for a lower electronic state, with the spin free and the atoms held. The structures, the band edges, any change in a larger supercell and any hydrogen-like estimate are taken from the first calculation, so those aren't checked.", "levels_above_valence_band": {"(+5/+4)": {"VASP_eV": 0.31, "dft_eV": 0.33, "difference_as_percent_of_the_gap": 1.9}, "(+4/−1)": {"VASP_eV": 0.36, "dft_eV": 0.36, "difference_as_percent_of_the_gap": 0.2}, "(−1/−2)": {"VASP_eV": 0.63, "dft_eV": 0.65, "difference_as_percent_of_the_gap": 1.3}}, "formation_energy_from_the_elements_in_mid_gap": {"VASP_eV": 4.01, "dft_eV": 3.96, "difference_as_percent": -1.1}, "search_by_charge": {"+5": "It found no state more than 0.05 eV lower.", "+4": "It found no state more than 0.05 eV lower.", "−1": "It found no state more than 0.05 eV lower.", "−2": "It found no state more than 0.05 eV lower."}}, "g0w0": {"method": "Our DFT code ran G₀W₀ from r²SCAN, without spin–orbit coupling, on the host's own cell, with a k-mesh of 7×7×3, and on the defect's closed shells, with the supercell's 50 sites and one k-point. A closed shell's quasiparticle gives the level with the atoms held, and our own code corrects that for the cell's size, taking its charge as a point. VASP's energy of the relaxation that follows is added where an electron leaves, and subtracted where one arrives. A level that takes several electrons at once is the mean of its steps. These levels weren't converged in the cell's size or checked against measurements, and a d or f level can depend strongly on the functional from which G₀W₀ starts.", "host's_gap_eV": 0.81, "levels": {"(+5/+4)": {"r²SCAN+rVV10's_level_as_percent_of_HSE06's_gap": 37, "G₀W₀'s_level_above_its_valence_band_eV": 0.34, "as_percent_of_its_gap": 42, "steps": [{"from_charge": 5, "to_charge": 4, "G₀W₀'s_level_with_the_atoms_held_eV": 0.81, "r²SCAN+rVV10's_relaxation_energy_eV": 0.14, "change_in_a_larger_supercell_eV": -0.34}]}, "(−1/−2)": {"r²SCAN+rVV10's_level_as_percent_of_HSE06's_gap": 75, "G₀W₀'s_level_above_its_valence_band_eV": 0.69, "as_percent_of_its_gap": 85, "steps": [{"from_charge": -1, "to_charge": -2, "G₀W₀'s_level_with_the_atoms_held_eV": 1.2, "r²SCAN+rVV10's_relaxation_energy_eV": 0.21}]}}}}, "HSE06": {"method": {"name": "HSE06 supercell at one k-point, with the atoms relaxed from where r²SCAN+rVV10 left them after a search in PBEsol, and corrected for its size, with r²SCAN+rVV10's changes of energy in a larger supercell of 95 atoms at four k-points", "program": "Our DFT code, after the semilocal runs in VASP 6.6.1, with our own scripts for the search, the relaxations and the size correction", "known_error": "As it's run here, against 18 measured levels of s and p elements on a site (13 in Si or Ge), this method was 0.08 eV off on average, or 9% of the gap (36% at worst), and mostly too high, where guessing mid-gap is 32% off. That passed our mark. For impurities of all sorts it missed our pass mark in Ge, since it lacked over a fifth of the levels and it often mistook the change from one guest to another: 30 levels were 24% of the gap off on average, and mostly too high. The tests of the method as it's run here weren't blind: the calculation, and our rules for which values count, were refined after results on those cases had been seen, though nothing was fitted to them."}, "values": {"host_band_gap_eV": 0.86, "stable_charges": [5, -1], "further_charges_may_be_stable": true, "transition_levels": [{"charges": "+5/-1", "above_valence_band_eV": 0.41, "below_conduction_band_eV": 0.46}]}}, "DD-RSH-CAM": {"method": {"name": "DD-RSH-CAM supercell at one k-point, with the atoms relaxed from where r²SCAN+rVV10 left them after a search in PBEsol, and corrected for its size, with r²SCAN+rVV10's changes of energy in a larger supercell of 95 atoms at four k-points", "program": "Our DFT code, after the semilocal runs in VASP 6.6.1, with our own scripts for the search, the relaxations and the size correction", "known_error": "As it's run here, against 16 measured levels of s and p elements on a site (13 in Si or Ge), this method was 0.10 eV off on average, or 10% of the gap (42% at worst), and mostly too high, where guessing mid-gap is 31% off. That passed our mark. It gave no value for 2 more. For impurities of all sorts it missed our pass mark in Ge, since it lacked over a fifth of the levels and it often mistook the change from one guest to another: 30 levels were 23% of the gap off on average, and mostly too high. The tests of the method as it's run here weren't blind: the calculation, and our rules for which values count, were refined after results on those cases had been seen, though nothing was fitted to them."}, "values": {"host_band_gap_eV": 0.7, "stable_charges": [5, 4, -1, -2], "further_charges_may_be_stable": true, "transition_levels": [{"charges": "+5/+4", "above_valence_band_eV": 0.26, "below_conduction_band_eV": 0.43}, {"charges": "+4/-1", "above_valence_band_eV": 0.27}, {"charges": "-1/-2", "above_valence_band_eV": 0.7, "below_conduction_band_eV": 0.0}]}}}, "formation_energy_from_the_elements_in_mid_gap": {"about": "The guest comes from its element at 0 K, and any atom that it replaces returns to its own, so no compound limits their chemical potentials. The Fermi level is in the middle of HSE06's gap, and each method has its own lowest charge there. The elements have r²SCAN's structures and magnetic orders in each method, but for weak moments and moves worth under 0.05 eV, and any change that r²SCAN found in a larger supercell is added in each. Unless it's noted otherwise, the r²SCAN and rev-vdW-DF2 values are VASP's, shifted by our DFT code's difference from it on single points in r²SCAN. The HSE06 value comes from the same code and supercells as its levels, with no dispersion forces. The rev-vdW-DF2 value comes from single points in VASP on r²SCAN's structures and spins, at each charge within 0.5 eV of the lowest in r²SCAN. HSE06's and rev-vdW-DF2's formation energies haven't been checked against measurements.", "r²SCAN+rVV10": {"program": "VASP, shifted towards our DFT code", "charge": -1, "energy_eV": 3.96}, "HSE06": {"program": "our DFT code", "charge": -1, "energy_eV": 3.77, "by_charge_with_fermi_level_at_valence_band_top_eV": {"+5": 1.76, "−1": 4.2}}, "rev-vdW-DF2": {"program": "VASP, shifted towards our DFT code", "charge": -1, "energy_eV": 3.93}, "agreement": {"on_the_sign": "they agree", "spread_eV": 0.19, "spread_as_percent_of_the_mean_size": 5}}, "explaining_quantities": {"about": "These are for the first supercell, and the charges that came out stable, except those whose energy is only an estimate. Each functional relaxes from the last one's structure, and stops once it's predicted to gain under 8 meV more (16 in r²SCAN, after its first step), so distances may be a few hundredths of an Å off its own minimum, or still the last one's. One k-point can split bonds that should be equal, by as much as 6% for a soft centre in a narrow gap, and so a splitting of that size doesn't show a real distortion. A guest's move off its site may be false too. Orbitals are Kohn–Sham ones at the supercell's one k-point, which misses the band edges, and count from that functional's own valence-band top with no correction for the cell's charge, so they aren't transition levels. The nearest atoms needn't all be bonded.", "host_band_edges_on_r²SCAN+rVV10's_structure_with_the_mean_potentials_aligned": {"r²SCAN+rVV10": {"valence_band_top_eV": 0.0, "conduction_band_bottom_eV": 0.66}, "HSE06": {"valence_band_top_eV": -0.18, "conduction_band_bottom_eV": 0.66}}, "host_static_permittivity_in_r²SCAN_principal_values": [23.5, 102.9, 102.9], "r²SCAN+rVV10": {"moments_and_shares": "within VASP's atomic spheres", "nearest_atoms_of_the_replaced_atom_Å": {"Bi": [3.05, 3.08, 3.11], "Te": [3.76, 3.81]}, "by_charge": {"+5": {"nearest_atoms_Å": {"Te": [2.17, 2.17, 2.23, 3.46], "Bi": [3.51]}, "guest_off_its_site_Å": 4.18, "largest_move_of_a_host_atom_Å": 0.36, "the_cell's_moment_μB": 0, "highest_filled_orbital": {"eV": -0.38, "percent_on_the_guest": 0}, "lowest_empty_orbital": {"eV": 0.72, "percent_on_the_guest": 2}}, "+4": {"nearest_atoms_Å": {"Te": [2.18, 2.2, 2.2], "Bi": [3.46, 4.1]}, "guest_off_its_site_Å": 3.36, "largest_move_of_a_host_atom_Å": 0.36, "the_cell's_moment_μB": 1, "moment_on_the_guest_μB": 0.03, "highest_filled_orbital": {"eV": 0.27, "percent_on_the_guest": 3}, "lowest_empty_orbital": {"eV": 0.54, "percent_on_the_guest": 3}}, "-1": {"nearest_atoms_Å": {"Te": [2.3, 2.3, 2.4], "Bi": [2.41, 3.7]}, "guest_off_its_site_Å": 2.69, "largest_move_of_a_host_atom_Å": 3.52, "the_cell's_moment_μB": 0, "highest_filled_orbital": {"eV": -0.16, "percent_on_the_guest": 2}, "lowest_empty_orbital": {"eV": 0.91, "percent_on_the_guest": 7}}, "-2": {"nearest_atoms_Å": {"Bi": [2.38, 2.38, 2.38], "Te": [4.06, 4.09]}, "guest_off_its_site_Å": 0.68, "largest_move_of_a_host_atom_Å": 0.39, "the_cell's_moment_μB": 1, "moment_on_the_guest_μB": 0.29, "highest_filled_orbital": {"eV": 0.08, "percent_on_the_guest": 29}, "lowest_empty_orbital": {"eV": 0.95, "percent_on_the_guest": 10}}}}, "HSE06": {"moments_and_shares": "Hirshfeld's and Voronoi's, in our DFT code", "nearest_atoms_of_the_replaced_atom_Å": {"Bi": [3.05, 3.07, 3.09]}, "by_charge": {"+5": {"nearest_atoms_Å": {"Te": [2.16, 2.16, 2.21]}, "guest_off_its_site_Å": 4.19, "largest_move_of_a_host_atom_Å": 0.39, "the_cell's_moment_μB": 0, "highest_filled_orbital": {"eV": -0.37, "percent_on_the_guest": 0}, "lowest_empty_orbital": {"eV": 1.13, "percent_on_the_guest": 3}}, "-1": {"nearest_atoms_Å": {"Te": [2.28, 2.29, 2.37], "Bi": [2.38]}, "guest_off_its_site_Å": 2.69, "largest_move_of_a_host_atom_Å": 3.54, "the_cell's_moment_μB": 0, "highest_filled_orbital": {"eV": -0.14, "percent_on_the_guest": 3}, "lowest_empty_orbital": {"eV": 1.28, "percent_on_the_guest": 5}}}}, "DD-RSH-CAM": {"moments_and_shares": "Hirshfeld's and Voronoi's, in our DFT code", "nearest_atoms_of_the_replaced_atom_Å": {"Bi": [3.05, 3.08, 3.11], "Te": [3.76, 3.81]}, "by_charge": {"+5": {"nearest_atoms_Å": {"Te": [2.17, 2.17, 2.22, 3.45], "Bi": [3.51]}, "guest_off_its_site_Å": 4.17, "largest_move_of_a_host_atom_Å": 0.37, "the_cell's_moment_μB": 0, "highest_filled_orbital": {"eV": -0.41, "percent_on_the_guest": 0}, "lowest_empty_orbital": {"eV": 0.89, "percent_on_the_guest": 3}}, "+4": {"nearest_atoms_Å": {"Te": [2.17, 2.19, 2.19], "Bi": [3.47, 4.11]}, "guest_off_its_site_Å": 3.35, "largest_move_of_a_host_atom_Å": 0.37, "the_cell's_moment_μB": 1, "moment_on_the_guest_μB": 0.04, "highest_filled_orbital": {"eV": 0.33, "percent_on_the_guest": 4}, "lowest_empty_orbital": {"eV": 0.67, "percent_on_the_guest": 4}}, "-1": {"nearest_atoms_Å": {"Te": [2.3, 2.3, 2.4], "Bi": [2.39, 3.69]}, "guest_off_its_site_Å": 2.69, "largest_move_of_a_host_atom_Å": 3.51, "the_cell's_moment_μB": 0, "highest_filled_orbital": {"eV": -0.18, "percent_on_the_guest": 2}, "lowest_empty_orbital": {"eV": 1.02, "percent_on_the_guest": 6}}, "-2": {"nearest_atoms_Å": {"Bi": [2.38, 2.38, 2.38], "Te": [4.06, 4.09]}, "guest_off_its_site_Å": 0.68, "largest_move_of_a_host_atom_Å": 0.39, "the_cell's_moment_μB": 1, "moment_on_the_guest_μB": 0.48, "highest_filled_orbital": {"eV": 0.12, "percent_on_the_guest": 37}, "lowest_empty_orbital": {"eV": 1.01, "percent_on_the_guest": 21}}}}}, "structure": {"host": {"relaxed_in": "r²SCAN+rVV10", "relaxed_by": "our DFT code", "cell": {"a": 4.395, "c": 31.38}, "sites": [["Bi", "6c", 0, 0, 0.3984], ["Te", "3a", 0, 0, 0], ["Te", "6c", 0, 0, 0.2137]], "starting_structure": "a measured one from the Crystallography Open Database"}, "defect_in_r²SCAN+rVV10": {"supercell_vectors_Å": [[-10.987, 3.806, 0.0], [-2.197, 6.344, -10.46], [-2.197, -8.881, -10.46]], "the_16_nearest_atoms_from_the_guest_by_charge_Å": {"+5": [["Te", 0.69, 0.37, 2.02], ["Te", 0.5, -1.91, -0.9], ["Te", -1.45, 1.42, -0.93], ["Te", 2.89, 1.65, -0.95], ["Bi", -1.72, -0.92, -2.92], ["Bi", 2.94, -0.84, -2.56], ["Bi", 0.71, 2.93, -2.79], ["Te", -3.69, 0.37, 1.9], ["Bi", -1.64, -0.74, 3.88], ["Te", -3.82, -2.19, -1.02], ["Bi", 0.62, 3.15, 3.58], ["Bi", 3.02, -1.13, 3.63], ["Te", 2.86, -3.49, 1.81], ["Te", -1.56, 4.24, 1.79], ["Te", 0.56, 0.35, -4.91], ["Te", 5.02, 0.33, 1.82]], "+4": [["Te", -0.54, 1.93, 0.84], ["Te", 1.37, -1.44, 0.93], ["Te", -0.65, -0.37, -2.07], ["Bi", 1.68, 0.92, 2.89], ["Bi", -0.78, -2.89, 2.81], ["Bi", 1.7, 1.05, -3.6], ["Bi", -2.78, 1.01, 2.9], ["Te", 3.73, -0.39, -1.87], ["Te", 1.59, 3.46, -1.84], ["Te", 3.77, 2.18, 0.99], ["Te", -2.84, 3.43, -1.8], ["Bi", -3.0, 1.08, -3.64], ["Bi", -0.7, -3.16, -3.62], ["Te", 1.5, -4.24, -1.83], ["Te", -0.62, -0.34, 4.87], ["Te", -2.9, -4.18, -1.8]], "-1": [["Te", 1.86, -1.15, 0.69], ["Te", 0.01, 2.19, 0.72], ["Te", -1.98, -1.14, 0.75], ["Bi", -0.53, 0.22, -2.34], ["Bi", 2.19, 1.26, 2.7], ["Bi", -2.28, 1.28, 2.66], ["Bi", -0.03, -2.65, 2.68], ["Bi", 2.13, 1.17, -3.64], ["Bi", -0.06, -2.52, -3.66], ["Te", -0.06, -0.08, 4.67], ["Te", 2.13, 3.69, -2.01], ["Te", -2.24, 3.62, -2.04], ["Te", 4.31, -0.15, -1.95], ["Te", -4.39, -0.08, -2.1], ["Te", 2.12, -3.89, -2.04], ["Te", -2.27, -3.88, -2.04]], "-2": [["Bi", 1.92, -1.1, 0.87], ["Bi", -0.02, 2.21, 0.88], ["Bi", -1.92, -1.1, 0.87], ["Te", -0.01, -2.56, 3.15], ["Te", 2.21, 1.29, 3.2], ["Te", -2.24, 1.29, 3.19], ["Te", 2.14, 1.2, -3.52], ["Te", -0.01, -2.51, -3.49], ["Te", -2.19, 1.21, -3.54], ["Te", -2.12, -3.73, -0.72], ["Te", -4.33, 0.09, -0.72], ["Te", 2.19, -3.76, -0.72], ["Te", 4.36, 0.06, -0.69], ["Te", -2.2, 3.79, -0.69], ["Te", 2.22, 3.78, -0.68], ["Bi", 0.02, -5.05, 1.05]]}}}, "notes": {"on all the methods": ["Charges from +5 to −3 were calculated, in a supercell of 50 atoms whose images lie 11.6 Å apart. There, at one mean-value k-point, away from Γ, VASP relaxed 229 defect structures with PBEsol, and then, with r²SCAN+rVV10, the best at each charge that the defect held. A relaxation stops, often at its first step in the second functional, once it is predicted to gain under 4 meV more in the first or 8 meV in the second (16 after its first step), and that gain is counted. One that runs out of steps may have up to 50 meV left. The size correction (after Kumagai and Oba) uses a static permittivity of 23 to 103 by axis. Of the structures in PBEsol, 100 began from random distortions on the reported site, at charges of +5, +4, +3, +2, +1, 0, −1, −2 and −3, and seven of these came to no usable end. Where PBEsol left other forms near the best there, the lowest few were relaxed in r²SCAN+rVV10 too. Last, 17 in PBEsol began from the best structure of a nearby charge. That stage, with its finds carried to nearby charges, lowered the first supercell's own state by 0.18 eV at +5, 0.17 eV at +1, 0.18 eV at 0 and 0.34 eV at −1. Since the first supercell's size can decide between close structures, two more of them, at a charge of +4, were relaxed in r²SCAN+rVV10 in a larger one too. No clearly lower state came of that. Each of two sites of Te had its own search through the charges. The numbers here are for the site Te2, on which the defect costs least in r²SCAN+rVV10, to within 0.05 eV, at a charge of +3.", "The levels on the other site are only for information, and are from r²SCAN+rVV10's energies in the first supercell, counted from HSE06's valence-band top. On Te1 it costs 0.45 eV more in mid-gap, and has (+3/−3) at 0.30 eV.", "Only the nearest neighbours are listed, so longer bonds may be left out.", "An element's sites are numbered in the order in which the structure lists them.", "Every value leaves out spin–orbit coupling, which in r²SCAN+rVV10 narrows the host's gap by 0.60 eV (88%).", "The host was relaxed with its symmetry kept. On a coarser k-mesh that both codes took, VASP's gap with the supercell's PAW files differs from our DFT code's in HSE06 by −0.060 eV (−7.1%), and in DD-RSH-CAM by −0.023 eV (−3.4%). The conduction-band bottom is set by our DFT code's gap, so depths below it from VASP's cells would change by as much against VASP's own.", "DD-RSH-CAM's share of exact exchange comes from the electronic permittivity in r²SCAN, and wasn't made self-consistent. Fitted to the screening in the random-phase approximation on r²SCAN's bands, its inverse range is 1.16 Å⁻¹.", "Spin–orbit coupling closes the host's gap in r²SCAN, or nearly does, and may invert its bands, so that gap's change may understate how far the edges move.", "The search can still miss a lower structure. In 91 settled defects of a random sample, twelve further random starting structures at each charge that they held lowered the least energy at some Fermi level by over 0.1 eV in 11, in r²SCAN's first supercell. The median of those falls was 0.4 eV (17% of the gap), and the largest 1.9 eV. Counting unstable charges too, 27 of 424 states fell by over 0.1 eV. This record's values include no such further random structures.", "At a charge of +5, +1, 0 and −1, the stage with random starts replaced the search's earlier state, for a gain of under 0.5 eV. That earlier state didn't go on to any larger supercell or hybrid, where it could be the lower. ", "To scale any error here, 0.1 eV is 12% of this crystal's gap in HSE06. The tests and other runs of ours that the methods' notes cite mostly used earlier builds of the programs."], "on r²SCAN+rVV10": ["Aligned by the mean electrostatic potential, HSE06's valence-band top lies 0.18 eV below r²SCAN+rVV10's, and its conduction-band bottom level with r²SCAN+rVV10's, whose gap is 0.66 eV with the supercell's settings. Unless it is said below, a deep level stays put while those edges move, so its depth changes by that edge's shift.", "With r²SCAN+rVV10, VASP also relaxed the states that are stable or nearly so in a larger supercell, of 95 atoms whose images lie 15.2 Å apart, and corrected them likewise. That changed their energies by +0.17 eV at +5, −0.16 eV at +4, +0.09 eV at +3, −0.06 eV at +2, +0.11 eV at +1, +0.11 eV at 0, +0.17 eV at −1, −0.13 eV at −2 and −0.02 eV at −3. In that cell they and the perfect crystal were last relaxed with four k-points in place of one, which by itself changed their energies by up to 0.27 eV, except that a state with a trapped or a widely spread carrier kept one, and takes that change from a state without it. The results include those changes, while the structures and the relaxation that follows a capture are the first cell's. Any other charge takes the change of the nearest one that was repeated. Counting from the valence-band top, the first cell alone gave (+5/−1) at 0.35 eV. A still larger cell might move (+5/+4), (−1/−2) and the formation energy by up to as much again, either way.", "The level (+4/−1) takes more than one electron at once (negative U), and there the charge +3 lies 0.03 eV higher, +2 lies 0.25 eV higher, +1 lies 0.32 eV higher and 0 lies 0.36 eV higher by a hydrogen-like estimate.", "At a charge of −2, with one unpaired electron and 53% of the atoms' spin on one B, it has 3 Bi at 2.38 Å, where Te had 3 Bi at 3.06 Å, and lies 0.7 Å off the site. At a charge of −1, it has 3 Te at 2.30 to 2.40 Å and 1 Bi at 2.41 Å, where Te had 3 Bi at 3.06 Å (of which 3 Bi are now 3.73 to 5.85 Å away), and lies 2.7 Å off the site, and one Te atom has moved 3.5 Å towards the defect's site. At a charge of +4, with one unpaired electron, it has 3 Te at 2.19 Å, where Te had 3 Bi at 3.06 Å (of which 3 Bi are now 4.10 to 6.63 Å away), and lies 3.4 Å off the site. At a charge of +5, it has 3 Te at 2.17 to 2.23 Å, where Te had 3 Bi at 3.06 Å (of which 3 Bi are now 4.27 to 7.30 Å away), and lies 4.2 Å off the site.", "At a charge of +3 it or the atoms near it can rearrange, but the best such structure that was found misses being stable by 0.03 eV where it comes nearest: it has 3 Te at 2.29 to 2.33 Å and 1 Bi at 2.55 Å, where Te had 3 Bi at 3.06 Å (of which 2 Bi are now 3.84 to 5.99 Å away), and lies 2.7 Å off the site, and one Bi atom has moved 0.8 Å towards the defect's site.", "At a charge of +4 the defect can capture an electron from the conduction-band bottom, which frees 0.45 eV. The atoms then move, by 14.7 amu^½ Å in mass-weighted distance, and give 0.31 eV to phonons. Of that relaxation, 0.11 eV is the correction for the cell's size, mostly for the ions' polarisation beyond it. The motion and its forces are only those within the cell. By the forces that set off that motion, the phonons' mean energy is 11 meV. Any error in HSE06's gap passes into these energies. The two charges' structures weren't found in matching places and orientations, and copies that are alike in the crystal can differ in energy in this supercell at its one k-point. So the final state was relaxed again from its copy nearest the initial structure, and ended 0.18 eV higher. The forces lead towards that copy, so the relaxation and distance above are to it. This capture is at the level (+4/+3), 0.39 eV above the valence-band top and 0.45 eV below the conduction-band bottom. That isn't among the levels above, since the state at a charge of +3 misses being stable by 0.03 eV where it comes nearest. In that state, it has 3 Te at 2.29 to 2.33 Å and 1 Bi at 2.55 Å, where Te had 3 Bi at 3.06 Å (of which 2 Bi are now 3.84 to 5.99 Å away), and lies 2.7 Å off the site, and one Bi atom has moved 0.8 Å towards the defect's site. In our tests of an earlier version of this method in GaN, emission peaks were 0.15 to 0.9 eV too low, or 4 to 26% of its gap. In r²SCAN+rVV10 a larger supercell with four k-points makes the relaxation energy 77% lower. If the defect's level is nearly degenerate, those four can hide a real Jahn–Teller distortion, and that cell's value may itself be too low. Neither cell's value is known to be right. This capture's own is the first cell's, so it and the distance, Huang–Rhys factor, barrier and emission that go with it can't be trusted. The zero-phonon line doesn't depend on it.", "That near the conduction-band bottom, and at so high a charge, (−1/−2) may not lie in the gap at all, given the error of the correction for the cell's size. At a charge of +5 the correction for the cell's size is −0.5 eV. It takes the charge as a point, and hasn't been tested here at so high a charge, so what rests on that state is less sure than usual.", "The chemical potentials rest on energies at 0 K in r²SCAN+rVV10, by our DFT code, of the elements, the host and any competing phases, each relaxed within its symmetry and searched for lower magnetic states in small cells. Those phases were picked from lists of known and predicted crystals by earlier calculations and learned potentials' estimates, so one may have been missed. Unmeasured cells that seem to be only the host with a little of the guest weren't counted.", "The potentials depend on a compound of which our lists have no measured structure. If it isn't really so stable, the defect would usually cost less.", "At a charge of −1, +4 and +5 it has moved so far that it is really an interstitial beside a vacancy."], "on HSE06": ["Our DFT code then relaxed the perfect cell and nine of the defect's structures in HSE06, on the same lattice but without dispersion forces. The perfect cell's atoms moved by up to 0.03 Å, which gained 0.03 eV, and the defect's structures were given the same moves beforehand. The valence-band top and the gap of 0.86 eV are HSE06's by our DFT code for the crystal's own cell, whose atoms were relaxed likewise, but on a k-mesh and with its symmetry kept. That widened the gap by 0.02 eV.", "At each structure's end our DFT code searched for a lower electronic state, with the net spin free. The atoms were held in that search, so it can miss a state that is lower only once they have moved. For the states that count it found none more than 0.03 eV lower.", "With r²SCAN+rVV10, VASP also relaxed the states that are stable or nearly so in a larger supercell, of 95 atoms whose images lie 15.2 Å apart, and corrected them likewise. That changed their energies by +0.17 eV at +5, −0.16 eV at +4, +0.09 eV at +3, −0.06 eV at +2, +0.11 eV at +1, +0.11 eV at 0, +0.17 eV at −1, −0.13 eV at −2 and −0.02 eV at −3. In that cell they and the perfect crystal were last relaxed with four k-points in place of one, which by itself changed their energies by up to 0.27 eV, except that a state with a trapped or a widely spread carrier kept one, and takes that change from a state without it. HSE06 wasn't run in that cell, and its energies at those charges are given the same changes. A still larger cell might move a level by up to as much again, either way. Any other charge takes the change of the nearest one that was repeated.", "As the Fermi level rises through the gap, the defect's charge goes from +5 to −1. (+5/−1) lies 0.41 eV above the valence-band top and 0.46 eV below the conduction-band bottom. It takes more than one electron at once (negative U), and there the charge +4 lies 0.03 eV higher, +3 lies 0.06 eV higher, +2 lies 0.30 eV higher, +1 lies 0.37 eV higher and 0 lies 0.29 eV higher.", "Counting from the valence-band top, the study from r²SCAN+rVV10's energies, in HSE06's gap of 0.84 eV on r²SCAN's structure, has (+5/+4) at 0.31 eV; (+4/−1) at 0.36 eV; (−1/−2) at 0.63 eV.", "At a charge of −1, it has 3 Te at 2.28 to 2.37 Å and 1 Bi at 2.38 Å, where Te had 3 Bi at 3.05 Å (of which 3 Bi are now 3.72 to 5.87 Å away), and lies 2.7 Å off the site, and one Te atom has moved 3.5 Å towards the defect's site. At a charge of +5, it has 3 Te at 2.16 to 2.21 Å, where Te had 3 Bi at 3.05 Å (of which 3 Bi are now 4.26 to 7.32 Å away), and lies 4.2 Å off the site.", "At a charge of +3 it can rearrange, but the best such structure that was found misses being stable by 0.06 eV where it comes nearest: it has 3 Te at 2.27 to 2.31 Å and 1 Bi at 2.52 Å, where Te had 3 Bi at 3.05 Å (of which 2 Bi are now 3.88 to 6.02 Å away), and lies 2.7 Å off the site, and one Bi atom has moved 0.8 Å towards the defect's site.", "The defect's own relaxation in HSE06 gained 0.06 eV at +5, 0.07 eV at +4, 0.07 eV at +3, 0.10 eV at +2, 0.07 eV at +1, 0.06 eV at 0, 0.05 eV at −1, 0.01 eV at −2 and 0.04 eV at −3.", "The following capture's numbers are only for information, and aren't settled, since one of its two states isn't counted as stable. At a charge of +4 the defect can capture a hole from the valence-band top, which frees 0.44 eV. The atoms then rearrange, by 16.8 amu^½ Å in mass-weighted distance, and give 0.42 eV to phonons, so the emission peaks at 0.02 eV. Of that relaxation, 0.07 eV is the correction for the cell's size, mostly for the ions' polarisation beyond it. The motion and its forces are only those within the cell. An atom moves by 1.5 Å or more, even to the nearest copy of the final structure. By the forces that set off that motion, the phonons' mean energy is 11 meV, and so the Huang–Rhys factor is 38. That makes the band 0.16 eV wide at half its height in the cold, and 0.35 eV at 300 K. The two states' parabolas cross 0.00 eV up, which is the classical barrier to capture without light. Any error in HSE06's gap passes into these energies. This capture is at the level (+5/+4), 0.44 eV above the valence-band top and 0.42 eV below the conduction-band bottom. That isn't among the levels above, since the state at a charge of +4 misses being stable by 0.03 eV where it comes nearest. In that state, with one unpaired electron and 33% of the atoms' spin on one Bi, it has 3 Te at 2.17 Å, where Te had 3 Bi at 3.05 Å (of which 3 Bi are now 4.11 to 6.66 Å away), and lies 3.4 Å off the site.", "At a charge of +5 the correction for the cell's size is 0.7 eV. It takes the charge as a point, and hasn't been tested here at so high a charge, so what rests on that state is less sure than usual.", "At a charge of −1 and +5 it has moved so far that it is really an interstitial beside a vacancy."], "on DD-RSH-CAM": ["Our DFT code then relaxed the perfect cell and nine of the defect's structures in DD-RSH-CAM, on the same lattice but without dispersion forces. The perfect cell's atoms hardly moved. The valence-band top and the gap of 0.70 eV are DD-RSH-CAM's by our DFT code for the crystal's own cell, whose atoms were relaxed likewise, but on a k-mesh and with its symmetry kept. That hardly changed the gap. DD-RSH-CAM's share of exact exchange falls from 100% at short range to 4% at long range, which is the inverse of the crystal's electronic permittivity, and is half way between at 0.4 Å.", "At each structure's end our DFT code searched for a lower electronic state, with the net spin free. The atoms were held in that search, so it can miss a state that is lower only once they have moved. For the states that count it found none more than 0.03 eV lower.", "With r²SCAN+rVV10, VASP also relaxed the states that are stable or nearly so in a larger supercell, of 95 atoms whose images lie 15.2 Å apart, and corrected them likewise. That changed their energies by +0.17 eV at +5, −0.16 eV at +4, +0.09 eV at +3, −0.06 eV at +2, +0.11 eV at +1, +0.11 eV at 0, +0.17 eV at −1, −0.13 eV at −2 and −0.02 eV at −3. In that cell they and the perfect crystal were last relaxed with four k-points in place of one, which by itself changed their energies by up to 0.27 eV, except that a state with a trapped or a widely spread carrier kept one, and takes that change from a state without it. DD-RSH-CAM wasn't run in that cell, and its energies at those charges are given the same changes. A still larger cell might move a level by up to as much again, either way. Any other charge takes the change of the nearest one that was repeated.", "As the Fermi level rises through the gap, the defect's charge goes from +5 to +4, then −1, then −2. (+5/+4) lies 0.26 eV above the valence-band top and 0.43 eV below the conduction-band bottom. (+4/−1) lies 0.27 eV above the valence-band top and 0.42 eV below the conduction-band bottom. It takes more than one electron at once (negative U), and there the charge +3 lies 0.04 eV higher, +2 lies 0.26 eV higher, +1 lies 0.31 eV higher and 0 lies 0.24 eV higher. (−1/−2) lies 0.70 eV above the valence-band top and 0.00 eV below the conduction-band bottom.", "Counting from the valence-band top, the study from r²SCAN+rVV10's energies, in HSE06's gap of 0.8 eV, has (+5/+4) at 0.31 eV; (+4/−1) at 0.36 eV; (−1/−2) at 0.63 eV. That puts (+5/+4) 0.53 eV, (+4/−1) 0.48 eV and (−1/−2) 0.21 eV below HSE06's conduction-band bottom.", "At a charge of −2, with one unpaired electron and 48% of the atoms' spin on one B, it has 3 Bi at 2.38 Å, where Te had 3 Bi at 3.06 Å, and lies 0.7 Å off the site. At a charge of −1, it has 3 Te at 2.30 to 2.40 Å and 1 Bi at 2.39 Å, where Te had 3 Bi at 3.06 Å (of which 3 Bi are now 3.73 to 5.86 Å away), and lies 2.7 Å off the site, and one Te atom has moved 3.5 Å towards the defect's site. At a charge of +4, with one unpaired electron, it has 3 Te at 2.18 Å, where Te had 3 Bi at 3.06 Å (of which 3 Bi are now 4.12 to 6.65 Å away), and lies 3.4 Å off the site. At a charge of +5, it has 3 Te at 2.17 to 2.22 Å, where Te had 3 Bi at 3.06 Å (of which 3 Bi are now 4.27 to 7.33 Å away), and lies 4.2 Å off the site.", "At a charge of −3 it can rearrange, but the best such structure that was found misses being stable by 0.03 eV where it comes nearest: it has 1 Te at 2.28 Å and 3 Bi at 2.49 to 2.52 Å, where Te had 3 Bi at 3.06 Å, and lies 0.5 Å off the site, and one Te atom has moved 1.7 Å towards the defect's site.", "The defect's own relaxation in DD-RSH-CAM gained 0.02 eV at +5, 0.02 eV at +4, 0.02 eV at +3, 0.02 eV at +2, 0.01 eV at +1, 0.01 eV at 0, 0.01 eV at −1, 0.01 eV at −2 and 0.01 eV at −3.", "The following capture's numbers are only for information, and aren't settled, since one of its two states isn't counted as stable. At a charge of +4 the defect can capture an electron from the conduction-band bottom, which frees 0.38 eV. The atoms then move, by 15.1 amu^½ Å in mass-weighted distance, and give 0.28 eV to phonons, so the emission peaks at 0.10 eV. Of that relaxation, 0.11 eV is the correction for the cell's size, mostly for the ions' polarisation beyond it. The motion and its forces are only those within the cell. By the forces that set off that motion, the phonons' mean energy is 10 meV, and so the Huang–Rhys factor is 29. That makes the band 0.12 eV wide at half its height in the cold, and 0.29 eV at 300 K. The two states' parabolas cross 0.01 eV up, which is the classical barrier to capture without light. Any error in DD-RSH-CAM's gap passes into these energies. The two charges' structures weren't found in matching places and orientations, and copies that are alike in the crystal can differ in energy in this supercell at its one k-point. So the final state was relaxed again from its copy nearest the initial structure, and ended 0.17 eV higher. The forces lead towards that copy, so the relaxation and distance above are to it. This capture is at the level (+4/+3), 0.32 eV above the valence-band top and 0.38 eV below the conduction-band bottom. That isn't among the levels above, since the state at a charge of +3 misses being stable by 0.04 eV where it comes nearest. In that state, it has 3 Te at 2.28 to 2.32 Å and 1 Bi at 2.55 Å, where Te had 3 Bi at 3.06 Å (of which 2 Bi are now 3.87 to 6.01 Å away), and lies 2.7 Å off the site, and one Bi atom has moved 0.8 Å towards the defect's site.", "That near the valence-band top, and at so high a charge, (+5/+4) and (+4/−1) may not lie in the gap at all, given the error of the correction for the cell's size. That near the conduction-band bottom, and at so high a charge, (−1/−2) may not lie in the gap at all, given the error of the correction for the cell's size. At a charge of +5 the correction for the cell's size is 0.6 eV. It takes the charge as a point, and hasn't been tested here at so high a charge, so what rests on that state is less sure than usual.", "At a charge of −1, +4 and +5 it has moved so far that it is really an interstitial beside a vacancy."]}, "run_times": ["HSE06 single point, with a search for lower states, in our DFT code, 2 runs (50 atoms): 150 to 787 s each on 8 vCPUs (Intel Xeon).", "HSE06 relaxation, with a search for lower states, in our DFT code, 10 runs (50 atoms): 311 to 1,482 s each on 8 vCPUs (AMD EPYC, Intel Xeon).", "HSE06 band edges of the host in our DFT code, 2 runs (5 atoms): 8 to 13 s each on 16 vCPUs (AMD EPYC, Intel Xeon).", "HSE06 relaxation of the host's own cell in our DFT code (5 atoms): 56 s on 8 vCPUs (Intel Xeon).", "DD-RSH-CAM single point, with a search for lower states, in our DFT code, 2 runs (50 atoms): 163 to 620 s each on 8 vCPUs (AMD EPYC, Intel Xeon).", "DD-RSH-CAM relaxation, with a search for lower states, in our DFT code, 11 runs (50 atoms): 309 to 2,397 s each on 8 vCPUs (AMD EPYC, Intel Xeon).", "DD-RSH-CAM band edges of the host in our DFT code (5 atoms): 8 s on 16 vCPUs (AMD EPYC).", "DD-RSH-CAM relaxation of the host's own cell in our DFT code (5 atoms): 15 s on 8 vCPUs (AMD EPYC).", "HSE06 single point of a reference in our DFT code, 2 runs (3 to 12 atoms): 18 to 22 s each on 8 vCPUs (AMD EPYC).", "r²SCAN+rVV10 single point, with a search for lower states, in our DFT code, 5 runs (50 atoms): 40 to 123 s each on 8 vCPUs (AMD EPYC, Intel Xeon).", "r²SCAN+rVV10 single point of a reference in our DFT code, 2 runs (3 to 12 atoms): 3 to 5 s each on 8 vCPUs (AMD EPYC).", "G₀W₀ of the host in our DFT code (5 atoms): 32 s on 16 vCPUs (Intel Xeon).", "G₀W₀ of a doped supercell in our DFT code, 2 runs (50 atoms): 67 to 212 s each on 16 vCPUs (Intel Xeon)."]}